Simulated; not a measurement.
{"formula": "Cu2HgSiTe3S", "space_group": "Cm", "property": "point defect", "of": {"defect": "P on Si's site"}, "method": {"name": "HSE06 supercell at one k-point, with the atoms held where r²SCAN+rVV10 left them after a search in PBEsol, and corrected for its size", "program": "VASP 6.6.1, with our DFT code for the band gap and the permittivities, and pydefect 0.10.1 for the correction"}, "notes": ["Only the nearest neighbours are listed, so longer bonds may be left out.", "A shallow level's depth isn't the hybrid's own, since the model takes its mass and permittivity from the study in r²SCAN.", "The remaining notes are on the crystal's structure and ground state.", "r²SCAN+rVV10 puts Cu's and Ag's filled d levels too high, so such a compound's gap is typically 0.6 to 1.1 eV too narrow, and can close."], "caution": "Some of these results are doubtful; see the notes after them.", "structure": {"cell": {"a": 8.411, "b": 8.466, "c": 7.002, "beta": 125.91}, "sites": [["Cu", "4b", 0, 0.2233, 0], ["Hg", "2a", 0.5018, 0, 0.4775], ["Si", "2a", 0.0093, 0, 0.455], ["Te", "2a", 0.6353, 0, 0.1895], ["Te", "4b", 0.1296, 0.2261, 0.7465], ["S", "2a", 0.0992, 0, 0.2227]], "relaxed_in": "r²SCAN+rVV10", "starting_structure": "a calculated one from the Open Quantum Materials Database"}, "values": {"host_band_gap_eV": 0.79, "stable_charges": [1, 0], "transition_levels": [{"charges": "+1/0", "above_valence_band_eV": 0.78, "below_conduction_band_eV": 0.01, "kind": "shallow donor"}]}, "ground_state": {"method": "r²SCAN+rVV10", "program": "our DFT code", "energy_above_hull_meV_per_atom": 45, "magnetic_order": "none"}, "notes_on_the_results": {"notes": ["Charges from +1 to −3 were calculated, in a supercell of 48 atoms whose images lie 11.0 Å apart. There, at one mean-value k-point, away from Γ, VASP relaxed 20 defect structures with PBEsol, and then, with r²SCAN+rVV10, the best at each charge that the defect held. A relaxation stops, often at its first step in the second functional, once it is predicted to gain under 4 meV more in the first or 8 meV in the second, and that gain is counted. One that runs out of steps may have up to 50 meV left. The size correction (after Kumagai and Oba) uses a static permittivity of 12.1 to 16.6 by axis, from our DFT code's perturbation theory with r²SCAN. That functional gives this crystal a direct gap of only 0.38 eV, so the permittivity is a rough one, from a coarse k-mesh that avoids the points of high symmetry.", "VASP then ran HSE06 on three of the defect's structures and on the perfect cell, with the atoms held. Those are the states that were stable in r²SCAN or might become so, and the hybrid hasn't tested any other charge. The valence-band top is the perfect cell's highest level, moved by r²SCAN's step from its k-point to the true top, and the gap of 0.8 eV is HSE06's by our DFT code. These values leave out spin–orbit coupling, which narrows the ground state's gap by 0.06 eV.", "As the Fermi level rises through the gap, the defect's charge goes from +1 to 0. (+1/0) is shallow: no deeper state of its electron was found, and a hydrogen-like model with a calculated band mass of 0.18 free-electron masses binds it by roughly 0.012 eV. No negative state was found to be stable in the gap (though the crossing (+1/−1) lies only 0.05 eV inside the conduction band).", "Counting from the valence-band top, the study from r²SCAN+rVV10's energies, in the same gap, has (+1/0) at 0.70 eV.", "At a charge of +1, it has 1 S at 2.14 Å and 3 Te at 2.55 to 2.58 Å, where Si had 1 S at 2.16 Å and 3 Te at 2.54 Å."], "on_the_method": {"known_error": "Twenty donors' levels were 0.13 eV from measured ones on average, but the eight deeper than 0.1 eV were 0.3 off and the worst 1.2."}}, "run_times": {"this_property": ["Our DFT code, r²SCAN single point, 2 runs (8 atoms): 10 s (48 k-points) and 29 s (200 k-points) on 4 vCPUs (AMD EPYC).", "Our DFT code, r²SCAN single point with band energies (8 atoms, 120 k-points, bands at 172 k-points): 16 s on 16 vCPUs (AMD EPYC).", "Our DFT code, r²SCAN single point with band energies (8 atoms, 120 k-points, bands at 10 k-points): 18 s on 4 vCPUs (AMD EPYC).", "Our DFT code, HSE06 single point with band energies, 2 runs (8 atoms, 75 k-points): 2.0 min (bands at 2 k-points) and 2.6 min (bands at 5 k-points) on 16 vCPUs (AMD EPYC).", "Our DFT code, HSE06 single point (8 atoms, 75 k-points): 38 s on 16 vCPUs (AMD EPYC).", "Our DFT code, r²SCAN single point with band energies (8 atoms, 100 k-points, bands at 4 k-points): 21 s on 4 vCPUs (Intel Xeon Platinum 8488C).", "Our DFT code, r²SCAN DFPT permittivity and Born charges with their ground state (8 atoms, 45 k-points): 9.5 min on 4 vCPUs (Intel Xeon 6975P-C).", "Our DFT code, r²SCAN DFPT Γ-point phonons with their ground state (8 atoms, 45 k-points): 36 min on 4 vCPUs (AMD EPYC 9R45).", "pydefect, finite-size charge corrections, 23 runs: 2 to 3 s each on 4 vCPUs, summing to 60 s.", "Its runs, timed or not, include those on the perfect crystal, and the semilocal search for the defect's structures."]}}